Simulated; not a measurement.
{"subject": "Diffusion of one Re adatom on bare GaN(10-10)", "series": ["Adatoms on bare GaN(10-10), in which the adatom changes", "Re adatoms on bare faces of compounds and semiconductors, in which the substrate changes"], "substrate": "The cell has Ga₄₈N₄₈ and one adatom, in 10.85 × 10.35 Å at 118°, and is 24.6 Å high. The slab was cut from the bulk crystal, with 4 bilayers and a bare, relaxed back. The lowest 2 are held. Its lattice constants are r²SCAN+rVV10's. The clean slab was relaxed in each semilocal method, also from one random shake, which found nothing lower by over 0.02 eV.", "method": {"r²SCAN+rVV10": "Plane-wave PAW in the DFT code, with a cutoff of 510 eV (the middle of a smooth one), 2 × 2 k-points centred on Γ, Gaussian smearing of 0.01 eV extrapolated to zero, and a dipole correction. Spin is collinear, with a free moment. Each site and saddle is converged to 0.03 eV/Å on DFT's own forces, and each saddle's DFT curvature along its path is negative or nearly zero, unless a doubt says otherwise. Forces had an SCF tolerance of 1e-6 eV an atom, which is looser than the default. Each energy had the default, and the program's search for lower electronic states.", "rev-vdW-DF2": "Converged in the same way in the same cell, with a cutoff of 510 eV. Its points began at r²SCAN+rVV10's, and it had no search of its own for other sites or paths.", "PBEsol": "Converged in the same way in the same cell, with a cutoff of 510 eV. Its points began at r²SCAN+rVV10's, and it had no search of its own for other sites or paths.", "HSE06+D3(BJ)": "Single points on r²SCAN+rVV10's structures, at 510 eV, with the search for lower electronic states. D3 has its published weights, under which its coefficients can jump along a path, so the barriers are HSE06's without it. Only each route's highest saddle was repeated.", "search": "The learned potential PET-MAD-S v1.6.0 and then PET-OMat-S v1.0.0, corrected to this case's 139 r²SCAN+rVV10 points, proposed the structures. From 18 unlike places it found 4 sites and traced 7 paths between sites. Exchange with the surface's atoms isn't covered. Every energy here is DFT's, but which sites a saddle joins, and the stability of each point in other directions, rest on that corrected potential. Further rounds let routes stop at minima beneath the surface that lie above the lowest site, but DFT converged no lower route, so the sites and routes are the earlier rounds'.", "left_out": "The energies have no zero-point or thermal part, and no spin–orbit coupling. The cell is neutral, and the surface has no defects but those named."}, "known_errors": ["Against 87 measured barriers on flat faces, mostly of metals, r²SCAN+rVV10's median error is 26% (0.08 eV), more often too high than too low, which misses our mark of 20%. Between cases that share an adatom or a substrate and differ by over 0.1 eV, it has the right order in 169 of 186 pairs, with a mean error of 47% of the mean difference. The measurements have errors too, and those of different laboratories sometimes differ severalfold. Only 9 of them aren't on metals (Ge(001), Si(001), TiO2(110), graphene), and there the median error is 31% (0.09 eV), or 26% in PBEsol.", "Against 26 measured adsorption energies of metal atoms, nearly all on metals, r²SCAN+rVV10's median error is 26% (0.53 eV; always guessing the measured median gives 15%), and it binds too strongly in 21. That misses our mark of 10%.", "A harder search from other starts, begun on another potential, was made for 19 random cases of this sort (4 slower ones, on the less symmetric faces above all, had not ended, and may do worse). It changed 1 of 18 barriers by over 0.03 eV (+0.12 eV), and 3 more had a value in only one of the searches. Rearranged structures are only met by chance, and it met one over 0.1 eV below the usual search's lowest in 4 of those cases. In one its lowest site was 0.1 eV (3%) lower.", "Thicker or wider slabs of this sort weren't tried with an adatom."], "meanings": "An adsorption energy is from the clean slab and the free atom, and is negative where the atom binds. A barrier for hopping is the highest saddle on the lowest route that was found from the adatom's lowest site to a copy of it, less that site's energy. A structure counts as rearranged, and not as a site, if an atom of the slab has left its place, or if the adatom lies over 2 Å below where it would touch the slab from above (by covalent radii).", "doubts": ["Some of these results are doubtful; see the notes after them."], "energies_eV": {"barrier for hopping, in the easiest direction": {"r²SCAN+rVV10": 0.665, "rev-vdW-DF2": 1.112, "PBEsol": 1.214, "HSE06": 0.457}, "barrier for hopping, in any other direction": {"r²SCAN+rVV10": 1.895, "rev-vdW-DF2": 2.639, "PBEsol": 2.78, "HSE06": 1.638}, "adsorption energy": {"r²SCAN+rVV10": -3.261, "rev-vdW-DF2": -3.683, "PBEsol": -4.003, "HSE06+D3(BJ)": -2.859}, "adsorption energy in the rearranged structure": {"r²SCAN+rVV10": -3.543}}, "agreement_between_methods": ["The barrier for hopping spans 0.757 eV among these 4 methods, or 88% of their mean size.", "The adsorption energy spans 1.144 eV among these 4 methods, or 33% of their mean size.", "They agree on the sign of each energy that more than one of them gives."], "rates_per_second": {"about": "At 25, 100, 250 and 400 °C, for crossing one copy of that saddle from the site that its barrier counts from, by transition-state theory with no tunnelling or recrossing. Every method takes r²SCAN+rVV10's prefactors, which treat the adatom alone, on a held slab, as a quantum harmonic oscillator. The prefactors haven't been checked against measurements, and an error of 0.1 eV in a barrier changes a rate 49-fold at 25 °C and 5.6-fold at 400 °C.", "hopping, in the easiest direction": {"prefactor": "7.6e12, 7.4e12, 7.3e12, 7.3e12 (from vibrations of 5.2, 5.6 and 6.0 THz at the site, and 4.0 and 6.1 THz across the saddle)", "r²SCAN+rVV10": "4.3e1, 7.8e3, 2.9e6, 7.7e7", "rev-vdW-DF2": "1.2e-6, 7.1e-3, 1.4e2, 3.4e4", "PBEsol": "2.3e-8, 3.0e-4, 1.5e1, 5.9e3", "HSE06": "1.4e5, 5.0e6, 2.9e8, 2.8e9", "fastest_over_slowest": "6.3e12, 1.7e10, 2.0e7, 4.7e5"}, "hopping, in any other direction": {"prefactor": "5.7e13, 5.5e13, 5.4e13, 5.3e13 (from vibrations of 5.2, 5.6 and 6.0 THz at the site, and 1.2 and 2.9 THz across the saddle)", "r²SCAN+rVV10": "5.3e-19, 1.4e-12, 3.0e-5, 3.4e-1", "rev-vdW-DF2": "1.4e-31, 1.3e-22, 2.0e-12, 9.2e-7", "PBEsol": "5.8e-34, 1.6e-24, 8.9e-14, 8.1e-8", "HSE06": "1.2e-14, 4.2e-9, 8.9e-3, 2.9e1", "fastest_over_slowest": "2.0e19, 2.7e15, 1.0e11, 3.5e8"}}, "routes_in_r²SCAN+rVV10": {"barrier for hopping, in the easiest direction": "The route runs along [1-210]. On the corrected potential the route has 1 move, of 3.2 Å, and advances by (-2.8, -1.5) Å.", "barrier for hopping, in any other direction": "The route runs across [1-210]. On the corrected potential the route has 2 moves, of 2.1 and 3.2 Å, and advances by (-2.5, 4.5) Å."}, "sites_and_saddles_in_r²SCAN+rVV10": {"lowest site": {"nearest_neighbours_A": "2 N at 1.88, 1 Ga at 2.49, 2 Ga at 2.51", "height_over_the_clean_slab's_outermost_atom_A": 1.1, "most_displaced_atom_of_the_slab": "Ga, by 0.64 Å", "adatom's_Bader_charge_e": 0.79, "adatom's_Hirshfeld_moment_muB": 0.88, "cell's_moment_muB": 1.0, "highest_filled_and_lowest_empty_level_at_the_sampled_k_points_from_the_vacuum_eV": {"r²SCAN+rVV10": [-5.07, -4.2], "HSE06+D3(BJ)": [-5.36, -3.74]}, "atoms_around_the_adatom_A": "Re 0.00 0.00 0.00; N 0.93 1.36 -0.90; N -1.65 -0.04 -0.90; Ga -0.57 1.05 -2.18; Ga -0.38 -2.31 -0.90; Ga 2.15 -0.94 -0.90; N 1.13 -2.09 -2.12; N -1.47 2.70 -2.10; Ga 2.30 2.38 -1.86; Ga -3.25 -0.64 -1.86; N -0.17 0.32 -3.88; Ga 0.77 -1.41 -3.84"}, "saddle of the hop in the easiest direction": {"energy_over_the_lowest_site_eV": 0.665, "nearest_neighbours_A": "1 N at 1.83, 1 Ga at 2.40", "height_over_the_clean_slab's_outermost_atom_A": 1.72, "most_displaced_atom_of_the_slab": "Ga, by 0.77 Å", "adatom's_Bader_charge_e": 0.34, "adatom's_Hirshfeld_moment_muB": 2.65, "cell's_moment_muB": 3.0, "highest_filled_and_lowest_empty_level_at_the_sampled_k_points_from_the_vacuum_eV": {"r²SCAN+rVV10": [-4.13, -3.65], "HSE06+D3(BJ)": [-4.33, -3.17]}, "adatom's_rough_share_of_the_motion_along_the_path": 0.81, "atoms_around_the_adatom_A": "Re 0.00 0.00 0.00; N -0.67 0.66 -1.57; Ga 0.64 -1.76 -1.50; Ga 0.59 1.70 -2.57; N 2.25 1.86 -1.72; Ga -2.26 0.14 -2.52; Ga 3.05 0.22 -1.90; N 2.13 -1.25 -2.65; N -0.65 -2.73 -2.61; N -3.30 -1.18 -1.70; Ga -2.42 -2.75 -1.96"}, "saddle of the hop in another direction": {"energy_over_the_lowest_site_eV": 1.895, "nearest_neighbours_A": "1 Ga at 2.55, 1 Ga at 2.88", "height_over_the_clean_slab's_outermost_atom_A": 2.03, "most_displaced_atom_of_the_slab": "Ga, by 0.23 Å", "adatom's_Bader_charge_e": 0.24, "adatom's_Hirshfeld_moment_muB": 4.65, "cell's_moment_muB": 5.0, "highest_filled_and_lowest_empty_level_at_the_sampled_k_points_from_the_vacuum_eV": {"r²SCAN+rVV10": [-4.91, -4.01], "HSE06+D3(BJ)": [-5.12, -3.71]}, "adatom's_rough_share_of_the_motion_along_the_path": 0.97, "atoms_around_the_adatom_A": "Re 0.00 0.00 0.00; Ga 1.15 0.95 -2.06; Ga -1.68 -0.55 -2.28; N 0.10 -0.47 -2.96; N 0.24 2.58 -2.04; N -2.53 1.05 -2.05; Ga 1.02 -2.18 -2.85; N 2.71 -1.97 -2.02; Ga -1.42 2.36 -2.85; N -0.08 -3.47 -2.02"}, "rearranged structure": {"energy_over_the_lowest_site_eV": -0.283, "nearest_neighbours_A": "1 N at 1.72, 1 N at 2.24, 1 Ga at 2.34, 1 Ga at 2.47", "height_over_the_clean_slab's_outermost_atom_A": 0.88, "most_displaced_atom_of_the_slab": "N, by 2.18 Å, with its neighbours 1 Re at 1.72 Å", "adatom's_Bader_charge_e": 0.61, "adatom's_Hirshfeld_moment_muB": 0.73, "cell's_moment_muB": 1.0, "highest_filled_and_lowest_empty_level_at_the_sampled_k_points_from_the_vacuum_eV": {"r²SCAN+rVV10": [-4.72, -4.26]}, "atoms_around_the_adatom_A": "Re 0.00 0.00 0.00; N -0.08 1.61 0.59; N -1.77 -1.12 -0.80; Ga -0.99 0.20 -2.11; Ga 1.90 -1.40 -0.70; Ga 1.84 1.48 -1.62; Ga -0.99 -2.81 -1.09; N -1.88 1.86 -1.89; Ga -0.71 3.07 -0.83; N 0.77 -2.70 -1.75; N 1.02 3.26 -1.74; N -0.56 -0.51 -3.78; N 3.59 1.75 -0.91; N 3.52 -1.30 -1.72; Ga -3.60 1.79 -1.15; Ga -3.59 -1.42 -1.61"}}, "clean_surface": {"band_edges_on_a_Γ_centred_2x2_mesh_from_the_vacuum_eV": {"r²SCAN+rVV10": [-5.87, -3.9], "HSE06+D3(BJ)": [-6.27, -3.46]}, "the_same_at_the_k_points_of_the_adatom's_runs,_which_can_miss_the_edges": {"r²SCAN+rVV10": [-5.87, -3.91], "HSE06+D3(BJ)": [-6.27, -3.46]}}, "free_atom": {"moment_muB": {"r²SCAN+rVV10": 5.0, "rev-vdW-DF2": 5.0, "PBEsol": 5.0, "HSE06+D3(BJ)": 5.0}}, "notes_on_the_results": {"doubts": ["r²SCAN+rVV10 converged on a lower minimum than the one given, which the search's last paths don't include, so it may have missed a lower site.", "The search met a structure in which the atom has gone beneath the surface, or displaced or reacted with its atoms, and which is 0.28 eV lower in r²SCAN+rVV10. So any barriers are those of a metastable adatom, and the barrier to that structure, which wasn't calculated, may be lower.", "In r²SCAN+rVV10, rev-vdW-DF2, PBEsol and HSE06+D3(BJ) the spin differs between a site and its saddle. The barrier assumes that it changes freely, and a crossing of the two states elsewhere on the path could lie higher."]}, "run_times": ["r²SCAN+rVV10 relaxation of a clean slab (96 atoms): 100 s on 16 vCPUs (AMD EPYC).", "search for sites and paths on the learned potential PET-MAD-S v1.6.0 (97 atoms): 345 s on 8 vCPUs (Intel Xeon).", "r²SCAN+rVV10 single points that steer the search in the DFT code, 12 runs (97 atoms): 17 to 27 s each on one H100.", "search for sites and paths on the learned potential PET-OMat-S v1.0.0, corrected to the DFT points so far, 11 runs (97 atoms): 285 to 1,036 s each on 8 vCPUs (AMD EPYC, Intel Xeon).", "r²SCAN+rVV10 points that settle a minimum, and its search for lower states, in the DFT code, 10 runs (97 atoms): 34 to 146 s each on one H100.", "r²SCAN+rVV10 points that settle a saddle, and its search for lower states, in the DFT code, 4 runs (97 atoms): 53 to 109 s each on one H100.", "r²SCAN+rVV10 single point of a clean slab, with the search for lower states, in the DFT code (96 atoms): 75 s on 16 vCPUs (AMD EPYC).", "r²SCAN+rVV10 states of a free atom in the DFT code (1 atoms): 32 s on 8 vCPUs (AMD EPYC).", "r²SCAN+rVV10 single point of a clean slab, for its band edges, in the DFT code (96 atoms): 11 s on one H200.", "r²SCAN+rVV10 single points for the adatom's vibrations in the DFT code, 3 runs (97 atoms): 23 to 36 s each on one H100.", "rev-vdW-DF2 relaxation of a clean slab, 2 runs (96 atoms): 28 to 140 s each on 16 vCPUs (AMD EPYC).", "rev-vdW-DF2 single point of a clean slab, with the search for lower states, in the DFT code (96 atoms): 91 s on 16 vCPUs (AMD EPYC).", "rev-vdW-DF2 states of a free atom in the DFT code (1 atoms): 25 s on 8 vCPUs (AMD EPYC).", "rev-vdW-DF2 points that settle a minimum, and its search for lower states, in the DFT code (97 atoms): 29 s on one H100.", "rev-vdW-DF2 points that settle a saddle, and its search for lower states, in the DFT code, 2 runs (97 atoms): 61 to 224 s each on one H100.", "PBEsol relaxation of a clean slab, 2 runs (96 atoms): 22 to 100 s each on 16 vCPUs (AMD EPYC).", "PBEsol single point of a clean slab, with the search for lower states, in the DFT code (96 atoms): 62 s on 16 vCPUs (AMD EPYC).", "PBEsol states of a free atom in the DFT code (1 atoms): 14 s on 8 vCPUs (AMD EPYC).", "PBEsol points that settle a minimum, and its search for lower states, in the DFT code (97 atoms): 29 s on one H100.", "PBEsol points that settle a saddle, and its search for lower states, in the DFT code, 2 runs (97 atoms): 48 to 57 s each on one H100.", "HSE06+D3(BJ) single point of a clean slab, with the search for lower states, in the DFT code (96 atoms): 38 s on one H200.", "HSE06+D3(BJ) states of a free atom in the DFT code (1 atoms): 29 s on 8 vCPUs (AMD EPYC).", "HSE06+D3(BJ) single point of a clean slab, for its band edges, in the DFT code (96 atoms): 11 s on one H200.", "HSE06+D3(BJ) single points, with the search for lower states, in the DFT code (97 atoms): 154 s on one H100."]}